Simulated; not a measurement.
{"formula": "C10H13ClN2O3S", "space_group": "P2_1", "property": "Bader charges", "method": {"name": "r²SCAN+rVV10, with Bader's analysis of the density", "program": "our DFT code", "known_error": "In our tests on over 100 crystals, our DFT code's and VASP's mean charges of an element differed by 0.01 e in the median, and by about 0.3 e at most, in perchlorates, where our DFT code's match a calculation with all the electrons."}, "notes": ["Sites are numbered by element in the order of the structure's list, and are given only where an element's atoms differ by 0.05 e or more.", "A Bader charge is not an oxidation state: in a salt it's usually smaller, and in an alloy it also counts how the atoms share the space.", "Our own script averages the atoms' charges, and gives any maximum of the density on a bond between two like atoms of a non-metal or metalloid to those atoms.", "The remaining notes are on the crystal's structure and ground state.", "In a crystal of molecules, the gap in r²SCAN+rVV10 was typically 35 to 45% narrower than by G₀W₀ in our tests."], "values": {"mean_charges_e": {"C": 0.23, "H": 0.12, "O": -1.35, "N": -1.39, "S": 3.21, "Cl": -0.24}, "charges_of_unlike_sites_e": {"C1": 0.01, "C2": -0.19, "C3": 2.01, "C4": 0.01, "C5": 0.04, "C6": 0.04, "C7": 0.04, "C8": -0.03, "C9": 0.38, "C10": 0.03, "H1": 0.1, "H2": 0.1, "H3": 0.53, "H4": 0.0, "H5": 0.09, "H6": 0.49, "H7": -0.02, "H8": 0.08, "H9": 0.05, "H10": 0.04, "H11": 0.03, "H12": 0.01, "H13": 0.02, "O1": -1.28, "O2": -1.38, "O3": -1.38, "N1": -1.48, "N2": -1.31}, "mean_basin_volumes_Å3": {"C": 9.6, "H": 5.9, "O": 17.6, "N": 13.7, "S": 5.6, "Cl": 31.0}}, "structure": {"cell": {"a": 5.823, "b": 8.805, "c": 11.772, "beta": 99.4}, "sites": [["C", "2a", 0.0136, 0, 0.3753], ["C", "2a", 0.0485, 0.8851, 0.2987], ["C", "2a", 0.0749, 0.4044, 0.9907], ["C", "2a", 0.0694, 0.2474, 0.7036], ["C", "2a", 0.1438, 0.4778, 0.5498], ["C", "2a", 0.2277, 0.2253, 0.6289], ["C", "2a", 0.264, 0.3411, 0.5538], ["C", "2a", 0.2211, 0.8297, 0.7749], ["C", "2a", 0.3691, 0.4202, 0.1635], ["C", "2a", 0.3905, 0.9057, 0.8705], ["H", "2a", 0.0398, 0.1593, 0.7637], ["H", "2a", 0.1104, 0.1051, 0.3765], ["H", "2a", 0.1107, 0.1006, 0.0683], ["H", "2a", 0.0518, 0.8113, 0.8007], ["H", "2a", 0.1752, 0.5658, 0.49], ["H", "2a", 0.1749, 0.6018, 0.0751], ["H", "2a", 0.1921, 0.8984, 0.6963], ["H", "2a", 0.324, 0.1201, 0.6294], ["H", "2a", 0.3089, 0.308, 0.1849], ["H", "2a", 0.2882, 0.7196, 0.7532], ["H", "2a", 0.3762, 0.4916, 0.2398], ["H", "2a", 0.3294, 0.0185, 0.8909], ["H", "2a", 0.4061, 0.8379, 0.9493], ["O", "2a", 0.0952, 0.2654, 0.98], ["O", "2a", 0.3409, 0.7748, 0.1759], ["O", "2a", 0.3952, 0.0414, 0.245], ["N", "2a", 0.0838, 0.9881, 0.086], ["N", "2a", 0.1973, 0.4875, 0.0745], ["S", "2a", 0.2443, 0.9181, 0.2021], ["Cl", "2a", 0.4662, 0.3143, 0.4626]], "relaxed_in": "r²SCAN+rVV10", "starting_structure": "a measured one from the Crystallography Open Database"}, "ground_state": {"method": "r²SCAN+rVV10", "program": "our DFT code", "energy_above_hull_meV_per_atom": 232, "magnetic_order": "none"}, "notes_on_the_results": {"notes": ["The basins leave out 3% of the cell, where the density is under 0.001 electrons per bohr³.", "The remaining notes are on the crystal's structure and ground state.", "Its volume ends 8% smaller than in the measured structure from which it began. The calculation leaves out thermal and zero-point expansion."]}, "run_times": {"this_property": ["Our DFT code, r²SCAN+rVV10 single point with Bader charges (60 atoms, 72 k-points): 51 s on 16 vCPUs (AMD EPYC)."]}}